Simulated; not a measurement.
{"formula": "Na2USnCl8", "space_group": "P2/m", "property": "orbital make-up of the electronic states", "method": {"name": "r²SCAN+U (U = 1 eV on uranium), with Löwdin's projections of the states", "program": "dft", "known_error": "We haven't tested it with a U on an f shell, and without a U another choice of orbitals often changes a share by 10 to 60% of itself, and typically moves a centre by 0.1 eV, or by 0.3 for an early metal's d and 0.7 for a metal's p."}, "notes": ["The DFT code projects the states on free atoms' orbitals, made orthogonal by Löwdin's method, and our own script averages over energy, so counts and shares are approximate.", "A shell's centre is the mean energy of the middle 80% of its filled states, over all its element's atoms, and its marks are the means around their 10% and 90% points. Its count includes its share of the bonds, so a formally empty shell has one too.", "Energies are from the valence-band top, and states are counted down to −12 eV, or −17 for U 6d, Sn 5s, Sn 5p and Cl 3p. A shell may have gaps between its marks, so its centre is a mean and needn't be a level. Weight in a distant band can pull a mark far out, and the centre too.", "The U lowers the filled states of the shell that it acts on and raises the empty ones, so these figures depend on its size.", "In reality the 5f states of U are much changed by spin–orbit coupling and by correlation, which are left out, so their figures are only a rough guide.", "The shares of the highest filled and the lowest empty state are means over any states that are degenerate with them. Those within 0.3 eV can differ, since a flatter band nearby can outweigh that state.", "The rest of the states lies in shells that aren't named, such as most elements' outer s, or in no orbital, as between the atoms. Most metals' empty p shells aren't projected on, so their neighbours' counts and shares take in part of that weight.", "The d shell of U is wide enough to take in part of the neighbours' states, so its weight in the filled states can be too high.", "These states are calculated without spin–orbit coupling, which would split Sn 5p.", "The remaining notes are on the crystal's structure and ground state.", "The ground state's moments on uranium are the spins alone, without the orbital moments that spin–orbit coupling brings. The real moments on uranium, and their order, may be quite different, or they may vanish.", "In our tests on UO₂, CeO₂ and CeF₃, the gap in r²SCAN+U was about 1 to 3 eV too narrow (against the measured gaps in Chen and Kaltsoyannis, J. Phys. Chem. C 126, 11426, 2022; Lukens et al., Chemical Science, 2023; and Itoh et al., Journal of Luminescence, 2009).", "r²SCAN+U can choose the wrong magnetic order, or give one to a crystal that really has none."], "caution": "The crystal's structure or ground state is in some doubt; see the notes after the results.", "values": {"filled_shells": {"U 6d": {"electrons_per_atom": 2.1, "centre_eV": null, "lower_mark_eV": null, "upper_mark_eV": -2.9}, "U 5f": {"electrons_per_atom": 2.7, "centre_eV": -1.5, "lower_mark_eV": -3.1, "upper_mark_eV": -0.8}, "Sn 5s": {"electrons_per_atom": 2.0, "centre_eV": -4.71, "lower_mark_eV": -7.3, "upper_mark_eV": -0.3}, "Sn 5p": {"electrons_per_atom": 1.2, "centre_eV": null, "lower_mark_eV": null, "upper_mark_eV": -2.5}, "Cl 3p": {"electrons_per_atom": 5.4, "centre_eV": -2.83, "lower_mark_eV": -4.2, "upper_mark_eV": -1.6}}, "shares_within_0.3_eV_of_the_valence_band_top_percent": {"Cl 3p": 65, "Sn 5s": 27, "U 5f": 4, "U 6d": 2, "the rest": 2}, "shares_within_0.3_eV_of_the_conduction_band_bottom_percent": {"U 5f": 94, "Cl 3p": 6, "the rest": 1}, "shares_of_the_highest_filled_state_percent": {"Cl 3p": 65, "Sn 5s": 26, "U 5f": 7, "the rest": 1}, "shares_of_the_lowest_empty_state_percent": {"U 5f": 94, "Cl 3p": 5, "the rest": 1}, "other_spins_edge_below_the_valence_band_top_eV": 0.04, "other_spins_edge_above_the_conduction_band_bottom_eV": 1.05, "top_and_bottom_have_opposite_spins": false}, "structure": {"cell": {"a": 6.316, "b": 8.531, "c": 6.556, "beta": 92.52}, "sites": [["Na", "2i", 0, 0.259, 0], ["U", "1g", 0.5, 0, 0.5], ["Sn", "1h", 0.5, 0.5, 0.5], ["Cl", "2m", 0.2325, 0, 0.1776], ["Cl", "2n", 0.2247, 0.5, 0.172], ["Cl", "4o", 0.2791, 0.2277, 0.6612]], "relaxed_in": "r²SCAN+U (U = 1 eV on uranium)", "starting_structure": "a calculated one from the Alexandria database"}, "ground_state": {"method": "r²SCAN+U", "program": "dft", "energy_above_hull_meV_per_atom": 39, "magnetic_order": "ferromagnetic", "kind_of_order_is_decided_in_this_method": false}, "notes_on_the_results": {"notes": ["Part of U 6d lies far down, among the s bands, which pull its lower mark down to −15.5 eV, and can pull its centre too, which comes out at −5.93 eV, so neither is given as a value.", "Part of Sn 5p lies far down, among the s bands, which pull its lower mark down to −14.7 eV, and can pull its centre too, which comes out at −5.05 eV, so neither is given as a value.", "The remaining notes are on the crystal's structure and ground state.", "The magnetic order is undecided, since the lowest states are too close to rank with confidence.", "The electrons with a U may settle in several states, and this is the lowest that a search found in this cell."]}, "run_times": {"this_property": ["r²SCAN+U single point with density of states (12 atoms, 100 k-points, 567-point k-mesh for the density of states, spin-polarised): 2.3 min on 16 vCPUs (Intel Xeon)."]}}